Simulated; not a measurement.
{"formula": "InAl3Sb4", "space_group": "P-43m", "property": "point defect", "of": {"defect": "O on Sb's site"}, "method": {"name": "HSE06 supercell at one k-point, with the atoms held where r²SCAN+rVV10 left them after a search in PBEsol, and corrected for its size", "program": "VASP 6.6.1, with our DFT code for the band gap and the permittivities, and pydefect 0.10.1 for the correction", "known_error": "Twenty donors' levels were 0.13 eV from measured ones on average, but the eight deeper than 0.1 eV were 0.3 off and the worst 1.2."}, "notes": ["Charges from +1 to −3 were calculated, in a supercell of 48 atoms whose images lie 10.8 Å apart. There, at one mean-value k-point, away from Γ, VASP relaxed 18 defect structures with PBEsol, and then, with r²SCAN+rVV10, the best at each charge that the defect held. A relaxation stops, often at its first step in the second functional, once it is predicted to gain under 4 meV more in the first or 8 meV in the second, and that gain is counted. One that runs out of steps may have up to 50 meV left. The size correction (after Kumagai and Oba) uses a static permittivity of 12.5.", "Only the nearest neighbours are listed, so longer bonds may be left out.", "The remaining notes are on the crystal's structure and ground state.", "Without spin–orbit coupling, a narrow gap in r²SCAN+rVV10 of a compound of Sb, Te, Hg or Tl can be too wide as well as too narrow.", "With spin–orbit coupling a gap in r²SCAN+rVV10 is usually too narrow, so it needn't be nearer the real one than the gap without."], "values": {"host_band_gap_eV": 1.51, "stable_charges": [1, -1], "transition_levels": [{"charges": "+1/-1", "above_valence_band_eV": 0.55, "below_conduction_band_eV": 0.96}]}, "structure": {"cell": {"a": 6.245}, "sites": [["In", "1a", 0, 0, 0], ["Al", "3c", 0, 0.5, 0.5], ["Sb", "4e", 0.2582, 0.2582, 0.2582]], "relaxed_in": "r²SCAN+rVV10", "starting_structure": "an ordered model of a disordered alloy, made by putting other elements into a structure from the Materials Project or the Crystallography Open Database and relaxing it with the learned potential PET-OMat"}, "ground_state": {"method": "r²SCAN+rVV10", "program": "our DFT code", "energy_above_hull_meV_per_atom": 6, "magnetic_order": "none"}, "notes_on_the_results": {"notes": ["VASP then ran HSE06 on four of the defect's structures and on the perfect cell, with the atoms held. Those are the states that were stable in r²SCAN or might become so, and the hybrid hasn't tested any other charge. The valence-band top is the perfect cell's highest level, moved by r²SCAN's step from its k-point to the true top, and the gap of 1.5 eV is HSE06's by our DFT code. These values leave out spin–orbit coupling, which narrows the ground state's gap by 0.21 eV.", "As the Fermi level rises through the gap, the defect's charge goes from +1 to −1. (+1/−1) lies 0.55 eV above the valence-band top and 0.96 eV below the conduction-band bottom. It takes more than one electron at once (negative U), and there the charge 0 lies 0.26 eV higher.", "Counting from the valence-band top, the study from r²SCAN+rVV10's energies, in the same gap, has (+1/−1) at 0.39 eV.", "At a charge of +1, it has 2 Al at 1.83 Å and 1 In at 2.55 Å, where Sb had 3 Al at 2.68 Å and 1 In at 2.79 Å, and lies 0.7 Å off the site. At a charge of −1, it has 2 Al at 1.76 Å and 1 In at 2.80 Å, where Sb had 3 Al at 2.68 Å and 1 In at 2.79 Å, and lies 1.1 Å off the site, and one In atom has moved 1.1 Å towards the defect's site."]}, "run_times": {"this_property": ["Our DFT code, r²SCAN single point, 2 runs (8 atoms): 6 s (54 k-points) and 9 s (256 k-points) on 4 vCPUs (AMD EPYC).", "Our DFT code, r²SCAN single point with band energies, 3 runs (8 atoms): from 7 s (54 k-points, bands at 19 k-points) to 7 s (5×5×5 k-mesh, bands at 4 k-points) on 4 vCPUs (AMD EPYC), summing to 21 s.", "Our DFT code, HSE06 single point (8 atoms, 54 k-points): 21 s on 16 vCPUs (AMD EPYC).", "Our DFT code, r²SCAN DFPT Γ-point phonons, permittivity and Born charges with their ground state (8 atoms, 5×5×5 k-mesh, 7×7×7 k-mesh for the density and further k-points of its own for the field's response): 38 s on 16 vCPUs (AMD EPYC).", "pydefect, finite-size charge corrections, 22 runs: 2 to 3 s each on 4 vCPUs (AMD EPYC), summing to 46 s.", "Its runs, timed or not, include those on the perfect crystal, and the semilocal search for the defect's structures."]}}